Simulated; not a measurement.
{"formula": "Y(SeO3)F", "space_group": "P2_1/m", "property": "point defect", "of": {"defect": "interstitial F"}, "method": {"name": "HSE06 supercell at one k-point, with the atoms held where r²SCAN left them after a search in PBEsol, and corrected for its size", "program": "VASP 6.6.1, with our DFT code for the band gap and the permittivities, and pydefect 0.10.1 for the correction", "known_error": "This sort of defect wasn't checked systematically, but donors' levels deeper than 0.1 eV were 0.3 eV from measured ones on average, and anion vacancies' 0.5 eV; it binds localised holes less deeply than our study in r²SCAN, by up to 2 eV in the widest gaps."}, "notes": ["Charges from +1 to −1 were calculated, in a supercell of 48 atoms whose images lie 9.6 Å apart. There, at one mean-value k-point, away from Γ, VASP relaxed nine defect structures with PBEsol, and then, with r²SCAN, the best at each charge that the defect held. A relaxation stops, often at its first step in the second functional, once it is predicted to gain under 4 meV more in the first or 8 meV in the second, and that gain is counted. One that runs out of steps may have up to 50 meV left. The size correction (after Kumagai and Oba) uses a static permittivity of 4.9 to 10.1 by axis.", "Only its likeliest places were calculated, so a lower one may have been missed. Only the nearest neighbours are listed, so longer bonds may be left out.", "The remaining notes are on the crystal's structure and ground state.", "A real form can lie above another if it is made at high pressure or temperature. DFT can also misrank two forms, as r²SCAN puts rutile above anatase, and hcp Co above bcc.", "The gap in r²SCAN is typically 20 to 30% too narrow, by our tests."], "caution": "Some of these results are doubtful; see the notes after them.", "structure": {"cell": {"a": 4.387, "b": 7.013, "c": 6.562, "beta": 95.62}, "sites": [["Y", "2e", 0.0397, 0.25, 0.1326], ["Se", "2e", 0.8175, 0.25, 0.6486], ["O", "2e", 0.0777, 0.25, 0.4796], ["O", "4f", 0.0564, 0.574, 0.1806], ["F", "2e", 0.5392, 0.25, 0.1412]], "relaxed_in": "r²SCAN", "starting_structure": "a calculated one from the Materials Project"}, "values": {"host_band_gap_eV": 5.5, "stable_charges": [1, -1], "transition_levels": [{"charges": "+1/-1", "above_valence_band_eV": 1.16, "below_conduction_band_eV": 4.34}]}, "ground_state": {"method": "r²SCAN", "program": "our DFT code", "energy_above_hull_meV_per_atom": 11, "magnetic_order": "none"}, "notes_on_the_results": {"notes": ["VASP then ran HSE06 on four of the defect's structures and on the perfect cell, with the atoms held. Those are the states that were stable in r²SCAN or might become so, and the hybrid hasn't tested any other charge. The valence-band top is the perfect cell's highest level, moved by r²SCAN's step from its k-point to the true top, and the gap of 5.5 eV is HSE06's by our DFT code.", "As the Fermi level rises through the gap, the defect's charge goes from +1 to −1. (+1/−1) lies 1.16 eV above the valence-band top and 4.34 eV below the conduction-band bottom. It takes more than one electron at once (negative U), and there the charge 0 lies 0.41 eV higher.", "Counting from the valence-band top, the study from r²SCAN's energies, in the same gap, has (+1/0) unsettled at 0.89 eV; (0/−1) at 1.27 eV. That study's energy at a charge of 0 isn't plain r²SCAN's, whose self-interaction tends to spread a carrier. The trapped hole's energy is taken from its orbital, as calculated in the same structure without that carrier.", "At a charge of −1, it has 2 Y at 2.27 Å, 1 F at 2.40 Å, 1 Se at 2.74 Å and 2 O at 2.75 Å, and one F atom has moved 1.2 Å away from it. At a charge of +1, it has 2 Y at 2.23 to 2.36 Å, 2 O at 2.59 Å and 1 Se at 2.66 Å, and one O atom has moved 1.7 Å away from it.", "At a charge of +1, HSE06 leaves a force of 0.8 eV/Å, net of any in the perfect cell, on an atom, so that state might gain up to some tenths of an eV by relaxing. With self-interaction taken out, the study in r²SCAN traps a hole 1.27 eV from the valence-band top, at a charge of 0. Methods can differ by half an eV or more on such a carrier, even on one structure.", "HSE06 often makes so wide a gap too narrow, by a few tenths of an eV or, in the widest, by over 2 eV, so levels may lie further from one edge or both than is given, and one just inside the true gap may be missed.", "The remaining notes are on the crystal's structure and ground state.", "Another structure of this formula, one from the Materials Project in space group P2_1/c, lies 7 meV per atom below the crystal."]}, "run_times": {"this_property": ["Our DFT code, r²SCAN single point (12 atoms, 48 k-points): 6 s on 4 vCPUs (Intel Xeon 6975P-C).", "Our DFT code, HSE06 single point with band energies (12 atoms, 24 k-points, bands at 3 k-points): 42 s on 16 vCPUs (Intel Xeon).", "Our DFT code, r²SCAN single point with band energies (12 atoms, 84 k-points, bands at 4 k-points): 10 s on 4 vCPUs (Intel Xeon 6975P-C).", "Our DFT code, r²SCAN DFPT Γ-point phonons, permittivity and Born charges with their ground state (12 atoms, 48 k-points, further k-points of its own for the field's response): 40 s on 4 vCPUs (AMD EPYC 9R45).", "pydefect, finite-size charge corrections, 22 runs: 2 to 3 s each on 4 vCPUs, summing to 49 s.", "Its runs, timed or not, include those on the perfect crystal, and the semilocal search for the defect's structures."]}}